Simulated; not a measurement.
{"property": "hyperfine couplings of a paramagnetic defect, as ESR and ENDOR would see them", "host": "monoclinic HfO₂", "formula": "HfO2", "defect": "a vacancy of O", "symbol": "v_O", "charge": -2, "spin_S": "1", "lies_on": "site 1 of O's 2 kinds (4 Hf at a mean 2.20 Å in the crystal)", "method": "Every coupling is calculated by DFT, and not measured, in the plane-wave PAW program VASP 6.6.1 (a patched build), with the tensors as in Szász, Hornos, Marsman and Gali (Phys. Rev. B 88, 075202). Each is under its method's name: the screened hybrid HSE06; DD-PBE0, an unscreened hybrid with a share of 1/ε∞ = 0.22 of exact exchange (with ε∞ from r²SCAN in our DFT code); the meta-GGA r²SCAN; or the GGA PBEsol. With less exact exchange a trapped carrier tends to spread further. The cell has 144 sites, on r²SCAN's lattice from our DFT code, with the Γ point alone, a cutoff of 400 eV and the PAW files Hf_sv and O. The starting structure and the spin came from an earlier search over sites, shapes and spins, in r²SCAN and HSE06 in our DFT code. HSE06 relaxed it at that spin, aiming at forces under 0.05 eV/Å. Each method was then made self-consistent at that one structure and spin, from HSE06's orbitals. The contact term includes VASP's perturbative term for the core's polarisation at O, which VASP finds with a GGA's potential in every method. It leaves out the frozen core's polarisation at Hf. No quadrupole coupling is given for Hf, as the field gradient there depends too much on the PAW file or on spin–orbit coupling. No zero-field splitting is given, since this method can't give one for spins on heavier atoms or on separate anions. The calculation is scalar-relativistic, with no spin–orbit coupling, and so has no g shift and no orbital term. It has no vibrations either. Nuclear spins, moments and abundances are from EasySpin's table, after Stone (IAEA INDC(NDS)-0658 and 0650).", "lab_check": "Couplings of a host's own d metal, or of a guest like it, with spin in its d shell are hardly checked, and may be as poor as those of other transition metals. For transition-metal guests' own nuclei, the method missed its check against 28 measured couplings: HSE06's median error in a coupling's size was 39%, with 8 within 30%. DD-PBE0's was 39%, r²SCAN's 51% and PBEsol's 48%. Even the 16 d³ and d⁵ ions of V to Fe, which have little orbital moment, were all too small in size in HSE06, by 30 to 57%. The 5 d⁷ and d⁸ ions of Co, Ni and Cu, whose orbital term is left out, were all too large, by 15 to 216%. For nuclei other than transition-metal guests' own, the method passed its check against 73 measured couplings of 45 centres: HSE06's median error in a coupling's size was 7%, with 65 within 30%. DD-PBE0's was 7%, r²SCAN's 10% and PBEsol's 19%. HSE06's median error in 16 measured quadrupole couplings' sizes was 8%, and 58 of 71 centres had the point group of their source's model. Signs weren't checked, and many of the measured values were read from abstracts or from others' tables. Another 8 measured centres have no finished calculation.", "known_error": "In tests in HSE06 on a few centres, the largest coupling of the atom with the most spin changed by up to 7% in a cell twice as large (5 centres, in SiC, AlN, Si₃N₄ and HfO₂), by up to 3% with a higher cutoff and finer grids (9 centres), and by under 1% when relaxed further (10). In the first two of those tests, weaker couplings changed by up to 11% and 6%. All of those were at the Γ point. For five more centres in smaller cells of InGaZnO₄, In₂O₃ and ZnO, three of them at a mean-value point, the higher cutoff and finer grids changed none by over 4%. In narrower gaps the spin reaches further, and the errors are larger: for Se⁺ in Si, in PBEsol, 512 sites on a mesh changed the nearest Si's coupling by about 20%, and a weaker one by over a factor of two. Each PAW file was tested on a few small radicals or free ions, against all-electron X2C in PySCF in the same functional, with the coupling's operator by our own code. Each isotope below has VASP's error in a for the worst test with s-like spin, and for the worst with pure p or d spin, whose a comes from polarisation alone, where there was such a test. Those errors are percentages of the all-electron HSE06 value, and a positive one lies on the side away from zero. With p or d spin, much of r²SCAN's and PBEsol's difference from HSE06 in a is this error in the core's treatment, so b and the atoms' spins compare the functionals more fairly. The field gradients weren't tested in that way. Quadrupole couplings of B, Zn, Ga, Ge and In may be somewhat off. Searching 61 defects again, with three times the random moves, found a lower state at 7 of their 183 stable charges (4%).", "definitions": "Couplings are for H = S·A·I, with the state's whole spin S, and include the sign of the isotope's magnetic moment. The isotropic part a is the contact term. The axial part b is half of the dipolar principal value of largest size, so an axial tensor has a + 2b along its axis and a − b across it. At g = 2, 28.0 MHz splits a line by 1 mT. Vzz is the electric field gradient's principal value of largest size, and η is |Vxx − Vyy|/|Vzz|. In the methods other than HSE06, b and Vzz are from the principal values whose axes lie nearest to HSE06's. An atom's spin is the net spin, in electrons, of all the space that is nearer to it than to any other atom, so a vacancy's is shared among its neighbours. The parts by angular momentum are those within its PAW sphere, which misses much of a diffuse orbital and can take in some of a neighbour's. Places are in Å from the defect's middle. They and the axes are in the Cartesian frame of the primitive cell below. A small v is a vacancy.", "notes": ["Another state, with S = 0, was relaxed too, and in HSE06 lies 0.01 eV below this one, which is too close to tell which is the ground state.", "Spin lies in the d shell of Hf. Except in high-spin d⁵ and octahedral d³, the missing orbital term can change its couplings by up to a factor of three, or even their sign."], "structure_in_HSE06": {"in_words": "A 4-fold site of O is empty.", "atoms_as_element_x_y_z_spin": ["Hf -0.56 -1.41 -1.31 0.37", "Hf 1.51 1.05 -0.91 0.31", "Hf 1.07 -1.03 1.53 0.29", "Hf -1.05 1.50 1.17 0.17", "O 2.32 0.47 0.93 0.05", "O 0.42 0.09 -2.58 0.03", "O -0.47 0.07 2.62 0.05", "O 0.58 -2.63 0.21 0.12", "O 0.50 2.72 0.21 0.04", "O -2.36 -0.38 -1.67 0.01", "O -1.82 2.19 -0.70 0.01"]}, "spin_on_all_atoms_by_element": {"HSE06": {"Hf": 1.38, "O": 0.62}, "DD-PBE0": {"Hf": 1.38, "O": 0.62}, "r²SCAN": {"Hf": 1.38, "O": 0.62}, "PBEsol": {"Hf": 1.35, "O": 0.65}}, "isotopes": {"¹⁷⁷Hf": {"I": "7/2", "γ/2π_MHz/T": 1.728, "Q_barn": 3.37, "natural_abundance_percent": 18.6, "tests_on_radicals": {"with pure d spin": "none", "with s-like spin": {"all_electron_a_in_HSE06_MHz": 511, "VASP's_error_percent": {"HSE06": 10, "r²SCAN": 10, "PBEsol": 12}}, "VASP's_error_in_b_in_HSE06_percent": -7}}, "¹⁷O": {"I": "5/2", "γ/2π_MHz/T": -5.774, "Q_barn": -0.0256, "natural_abundance_percent": 0.038, "tests_on_radicals": {"with s-like spin": {"all_electron_a_in_HSE06_MHz": -275, "VASP's_error_percent": {"HSE06": 3, "r²SCAN": 15, "PBEsol": 6}}, "with pure p spin": {"all_electron_a_in_HSE06_MHz": -58.8, "VASP's_error_percent": {"HSE06": 5, "r²SCAN": 69, "PBEsol": 19}}, "VASP's_error_in_b_in_HSE06_percent": 2}}}, "about_the_shells": "No symmetry was imposed on the runs. The approximate point group has those of the crystal's operations that keep the nearby atoms within 0.07 Å (0.2 Å in a flexible network, if its bonds match), and the main spins and their couplings within 15%, in HSE06 or on a mesh if one was run. Spins and tensors are averaged over it, since the supercell and its k-point often have less symmetry than the defect. Where they split like nuclei by more than that, the group found is too low. A shell is the nuclei of one element that lie about as far from the defect's middle and whose principal values match within about 5% of the largest, by symmetry or by chance. Its values are their mean, and its place, neighbours and axis are those of one of them. Only the defect's own atoms, those with the most spin and the most strongly coupled are given, and none that lies nearly as close to the defect's image in the next cell. The values are for one frozen structure, whose spin can be gathered on fewer atoms than ESR finds. A real centre that hops or tunnels between like distortions shows their average, and one on another of the host's sites may differ.", "approximate_point_group": "C1", "shells": [{"nucleus": "¹⁷⁷Hf", "count": 1, "role": "the one with the most spin in HSE06", "place_Å": "-0.56 -1.41 -1.31", "neighbours": "6 O at 2.10 to 2.26 Å", "spin_on_each_atom": {"HSE06": 0.367, "DD-PBE0": 0.364, "r²SCAN": 0.362, "PBEsol": 0.334}, "spin_in_its_sphere_in_HSE06": {"s": 0.003, "p": 0.007, "d": 0.233}, "isotropic_a_MHz": {"HSE06": 24.6, "DD-PBE0": 24.6, "r²SCAN": 22.5}, "axial_b_MHz": {"HSE06": -2.98, "DD-PBE0": -3.02, "r²SCAN": -2.73, "PBEsol": -2.76}, "principal_values_in_HSE06_MHz": [28.0, 27.0, 18.6], "axis_of_b_in_HSE06": "-0.16 0.92 -0.36"}, {"nucleus": "¹⁷⁷Hf", "count": 1, "place_Å": "-1.05 1.50 1.17", "from_the_nearest_atom_with_the_most_spin_Å": 3.86, "neighbours": "6 O at 2.06 to 2.28 Å", "spin_on_each_atom": {"HSE06": 0.17, "DD-PBE0": 0.168, "r²SCAN": 0.166, "PBEsol": 0.15}, "spin_in_its_sphere_in_HSE06": {"s": 0.002, "p": 0.003, "d": 0.116}, "isotropic_a_MHz": {"HSE06": 22.4, "DD-PBE0": 22.3, "r²SCAN": 21.1, "PBEsol": 18.2}, "axial_b_MHz": {"HSE06": 2.51, "DD-PBE0": 2.52, "r²SCAN": 2.33, "PBEsol": 2.21}, "principal_values_in_HSE06_MHz": [27.4, 21.9, 17.9]}, {"nucleus": "¹⁷⁷Hf", "count": 1, "place_Å": "1.57 -4.07 -0.99", "from_the_nearest_atom_with_the_most_spin_Å": 3.42, "neighbours": "7 O at 2.06 to 2.24 Å", "spin_on_each_atom": {"HSE06": 0.021, "DD-PBE0": 0.022, "r²SCAN": 0.024, "PBEsol": 0.028}, "spin_in_its_sphere_in_HSE06": {"s": 0.001, "d": 0.02}, "isotropic_a_MHz": {"HSE06": 11.4, "DD-PBE0": 11.5, "r²SCAN": 9.96, "PBEsol": 11.4}, "axial_b_MHz": {"HSE06": -0.42, "DD-PBE0": -0.43, "r²SCAN": -0.42, "PBEsol": -0.48}, "principal_values_in_HSE06_MHz": [11.9, 11.7, 10.5], "axis_of_b_in_HSE06": "-0.36 -0.53 0.77"}, {"nucleus": "¹⁷⁷Hf", "count": 1, "place_Å": "1.51 1.05 -0.91", "from_the_nearest_atom_with_the_most_spin_Å": 3.25, "neighbours": "6 O at 2.09 to 2.25 Å", "spin_on_each_atom": {"HSE06": 0.306, "DD-PBE0": 0.302, "r²SCAN": 0.287, "PBEsol": 0.255}, "spin_in_its_sphere_in_HSE06": {"s": 0.002, "p": 0.004, "d": 0.228}, "isotropic_a_MHz": {"HSE06": -5.85, "DD-PBE0": -5.26, "r²SCAN": -5.52}, "axial_b_MHz": {"HSE06": 3.26, "DD-PBE0": 3.31, "r²SCAN": 2.85, "PBEsol": 3.06}, "principal_values_in_HSE06_MHz": [-11.8, -6.45, 0.68]}, {"nucleus": "¹⁷O", "count": 1, "place_Å": "0.58 -2.63 0.21", "from_the_nearest_atom_with_the_most_spin_Å": 2.25, "neighbours": "4 Hf at 2.12 to 2.25 Å", "spin_on_each_atom": {"HSE06": 0.124, "DD-PBE0": 0.124, "r²SCAN": 0.121, "PBEsol": 0.113}, "spin_in_its_sphere_in_HSE06": {"s": 0.001, "p": 0.029}, "isotropic_a_MHz": {"HSE06": -5.85, "DD-PBE0": -5.72, "r²SCAN": -9.3, "PBEsol": -2.6}, "core's_part_of_a_in_HSE06_MHz": 2.73, "axial_b_MHz": {"HSE06": -2.47, "DD-PBE0": -2.47, "r²SCAN": -2.44, "PBEsol": -2.28}, "principal_values_in_HSE06_MHz": [-10.8, -5.36, -1.4], "quadrupole_coupling_eQVzz/h_MHz": {"HSE06": -0.72, "DD-PBE0": -0.72, "r²SCAN": -0.72, "PBEsol": -0.76}, "η_in_HSE06": 0.3}, {"nucleus": "¹⁷⁷Hf", "count": 1, "place_Å": "1.07 -1.03 1.53", "from_the_nearest_atom_with_the_most_spin_Å": 3.3, "neighbours": "6 O at 2.05 to 2.29 Å", "spin_on_each_atom": {"HSE06": 0.292, "DD-PBE0": 0.291, "r²SCAN": 0.279, "PBEsol": 0.271}, "spin_in_its_sphere_in_HSE06": {"s": 0.001, "p": 0.004, "d": 0.204}, "isotropic_a_MHz": {"HSE06": -5.27, "DD-PBE0": -4.65, "r²SCAN": -9.79}, "axial_b_MHz": {"HSE06": -1.54, "DD-PBE0": -1.55, "r²SCAN": -1.39, "PBEsol": -1.5}, "principal_values_in_HSE06_MHz": [-8.34, -5.26, -2.22]}, {"nucleus": "¹⁷O", "count": 1, "place_Å": "-2.33 -2.17 1.98", "from_the_nearest_atom_with_the_most_spin_Å": 3.81, "neighbours": "3 Hf at 2.02 to 2.12 Å", "spin_on_each_atom": {"HSE06": 0.046, "DD-PBE0": 0.046, "r²SCAN": 0.044, "PBEsol": 0.042}, "spin_in_its_sphere_in_HSE06": {"s": 0.001, "p": 0.008}, "isotropic_a_MHz": {"HSE06": -4.1, "DD-PBE0": -4.05, "r²SCAN": -4.74, "PBEsol": -2.6}, "core's_part_of_a_in_HSE06_MHz": 0.69, "axial_b_MHz": {"HSE06": -1.18, "DD-PBE0": -1.19, "r²SCAN": -1.31, "PBEsol": -1.05}, "principal_values_in_HSE06_MHz": [-6.46, -2.93, -2.91], "axis_of_b_in_HSE06": "0.53 0.62 -0.58", "quadrupole_coupling_eQVzz/h_MHz": {"HSE06": 0.97, "DD-PBE0": 0.93, "r²SCAN": 0.74, "PBEsol": 0.63}, "η_in_HSE06": 0.8}, {"nucleus": "¹⁷O", "count": 1, "place_Å": "0.51 2.72 0.21", "from_the_nearest_atom_with_the_most_spin_Å": 4.53, "neighbours": "4 Hf at 2.11 to 2.25 Å", "spin_on_each_atom": {"HSE06": 0.045, "DD-PBE0": 0.044, "r²SCAN": 0.043, "PBEsol": 0.038}, "spin_in_its_sphere_in_HSE06": {"p": 0.007}, "isotropic_a_MHz": {"HSE06": -2.12, "DD-PBE0": -2.1, "r²SCAN": -3.83, "PBEsol": -0.75}, "core's_part_of_a_in_HSE06_MHz": 0.7, "axial_b_MHz": {"HSE06": -1.67, "DD-PBE0": -1.66, "r²SCAN": -1.63, "PBEsol": -1.43}, "principal_values_in_HSE06_MHz": [-5.45, -0.68, -0.22], "axis_of_b_in_HSE06": "0.04 1.00 0.08", "quadrupole_coupling_eQVzz/h_MHz": {"HSE06": 0.46, "DD-PBE0": 0.45, "r²SCAN": 0.46, "PBEsol": 0.45}, "η_in_HSE06": 0.75}], "agreement_between_methods": {"about": "Each is against HSE06. The overlap is 1 − Σ|s − s′|/Σ(|s| + |s′|) over all atoms, and is 1 where their spins are the same. The counts and the mean are over the shells above that have a principal value of 5 MHz or more in HSE06, and the mean is of the changes' sizes, in the principal value whose axis lies nearest to that of HSE06's largest. DD-PBE0 has nearly HSE06's share of exact exchange in this host, so their agreement is little test.", "DD-PBE0": {"overlap_of_the_atoms'_spins": 1.0, "shells_with_the_same_sign_of_a": "8 of 8", "same_strongest_shell": true, "mean_change_in_the_largest_principal_value_percent": 2}, "r²SCAN": {"overlap_of_the_atoms'_spins": 0.97, "shells_with_the_same_sign_of_a": "8 of 8", "same_strongest_shell": false, "mean_change_in_the_largest_principal_value_percent": 21}, "PBEsol": {"overlap_of_the_atoms'_spins": 0.92, "shells_with_the_same_sign_of_a": "8 of 8", "same_strongest_shell": true, "mean_change_in_the_largest_principal_value_percent": 24}}, "host_crystal": {"space_group": "P2_1/c", "primitive_cell_Å": ["5.1136 0.0000 -0.0068", "0.0000 5.1816 0.0000", "-0.8647 0.0000 5.2237"], "supercell_matrix": [[-1, 2, -1], [1, 2, 1], [2, -1, -1]], "nearest_image_Å": 12.4}, "run_times": ["a rough start in PBEsol or PBEsol+U, an HSE06 relaxation, and the couplings in HSE06 and then in the three other methods, in VASP (143 atoms): 6,966 s on 16 vCPUs (AMD EPYC).", "a rough start in PBEsol or PBEsol+U and an HSE06 relaxation of the other state, in VASP (143 atoms): 4,900 s on 16 vCPUs (AMD EPYC)."]}